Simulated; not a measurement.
{"formula": "TiCoPdSn", "space_group": "I-4m2", "property": "magnetic ground state among collinear orders", "method": {"name": "r²SCAN", "program": "dft", "known_error": "On metals of V to Ni other than oxides and halides in our tests, it told rightly whether a magnet has a net moment or is an antiferromagnet in 82 of 96, made strong magnets' net moments 14% too large on average, and gave moments to 13 of 22 that have no magnetic order. Its competing phases and elements may have used any of our builds. Put on one zero, their energies agreed within 0.13 meV per atom in nine of ten, but about one magnetic run in fifty ended in another state."}, "notes": ["The moments are spins alone, and a site's is that within a sphere whose radius is about 0.4 of its atom's shortest bond.", "The values with spin–orbit coupling rest on a further run, with no atom moved and the spins started along c. All the others leave it out.", "Moments that are too large can reverse the polarisation's sign, as they do in iron.", "r²SCAN puts the magnetic metals Cr, Fe and Co too low in energy beside many of their compounds, so one that has been made can seem unstable, most of all where that element is among its competing phases.", "In our tests r²SCAN made most magnetic metals' net moments too large, a few by over half. A weak moment can be several times too large, and even a large one may not be real."], "caution": "Some of these results are doubtful; see the notes after them.", "structure": {"cell": {"a": 4.188, "c": 7.027}, "sites": [["Ti", "2a", 0, 0, 0], ["Co", "2c", 0, 0.5, 0.25], ["Pd", "2d", 0, 0.5, 0.75], ["Sn", "2b", 0, 0, 0.5]], "relaxed_in": "r²SCAN", "starting_structure": "a calculated one from the Alexandria database"}, "values": {"magnetic_order": "ferromagnetic", "kind_of_order_is_decided_in_this_method": true, "net_moment_μB_per_formula_unit": 1.23, "magnetisation_T": 0.23, "site_moments_μB": {"Ti": -0.23, "Co": 1.53, "Pd": 0.06}, "spin_polarisation_at_fermi_level_percent": -37, "with_spin_orbit": {"sizes_of_spin_moments_μB": {"Ti": 0.23, "Co": 1.53}, "net_spin_moment_μB_per_formula_unit": 1.22}, "without_it_on_the_same_k_points": {"sizes_of_spin_moments_μB": {"Ti": 0.23, "Co": 1.53}, "net_spin_moment_μB_per_formula_unit": 1.22}, "list_of_orders": [{"order": "parallel spins", "energy_meV_per_magnetic_atom": 0}, {"order": "spins opposed in none of the Co–Co pairs at 4.18 Å, half at 4.60 Å and all at 7.05 Å", "energy_meV_per_magnetic_atom": 29}, {"order": "spins opposed in half of the Co–Co pairs at 4.18 Å, 1/4 at 4.60 Å and none at 7.05 Å", "energy_meV_per_magnetic_atom": 30}, {"order": "spins opposed in all of the Co–Co pairs at 4.18 Å, half at 4.60 Å and none at 7.05 Å", "energy_meV_per_magnetic_atom": 31}]}, "ground_state": {"method": "r²SCAN", "program": "dft", "energy_above_hull_meV_per_atom": 94}, "notes_on_the_results": {"notes": ["By their coarse meshes of k-points, the list's energies can be several meV off.", "The polarisation is averaged over about 0.1 eV, and is negative since it favours the minority spin.", "This is the lowest state found from nine collinear starts. The list's distances and energies, per Co, are from rougher runs with fewer k-points, on the structure relaxed from parallel spins. With the two compared states relaxed and with the full k-points, the best other state (spins opposed in all of the pairs at 4.18 Å, half at 4.60 Å and none at 7.05 Å) lies 21 meV per Co higher. The list leaves out further states, from +41 up.", "The best other state, which lay at +31 meV per Co in the rougher runs, has relaxed into a structure that differs from the ground state's by a strain of up to 2.6%. A start with parallel spins that is relaxed from there reaches no clearly lower form."]}}